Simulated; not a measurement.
{"formula": "BaFeF4", "space_group": "Cmc2_1", "property": "relaxed structure and ground state", "method": {"name": "LDA", "program": "dft", "in_general": "The crystal is relaxed with density functional theory in a plane-wave PAW code, using LDA, the local density approximation, with spin. DFT starts from a learned potential's guess (PET-MAD or PET-OMat) where that lies near the starting structure, and from the starting structure too where the guess goes far. A few collinear magnetic orders are tried wherever a moment survives, and the relaxation keeps the starting symmetry unless such an order lowers it. All this is at 0 K, for perfectly ordered crystals, without zero-point energy, spin–orbit coupling, a Hubbard U or long-range dispersion forces.", "caveats": ["The ground state's runs didn't search the filling of the open d or f shell, so a state of lower energy, perhaps with a gap, may have been missed.", "Its PAW files were made for PBE, and in tests two programs' LDA formation energies typically differed by 0.01 eV per atom, and by 0.02 in oxides."]}, "caution": "Some of these results are doubtful; see the notes after them.", "values": {"volume_Å3_per_atom": 14.04, "density_g_per_cm3": 5.3, "formation_energy_eV_per_atom": -3.008, "band_gap_eV": 0.0, "magnetic_order": "antiferromagnetic", "net_spin_moment_μB_per_formula_unit": 0.0, "largest_atomic_spin_moment_μB": 3.25}, "structure": {"cell": {"a": 4.14, "b": 14.442, "c": 5.637}, "sites": [["Ba", "4a", 0, 0.1493, 0], ["Fe", "4a", 0, 0.412, 0.0399], ["F", "4a", 0, 0.0821, 0.5399], ["F", "4a", 0, 0.299, 0.2467], ["F", "4a", 0, 0.3268, 0.7673], ["F", "4a", 0, 0.4685, 0.373]], "relaxed_in": "LDA", "starting_structure": "a measured one from the Crystallography Open Database", "before_relaxation": {"space_group": "Cmc2_1", "cell": {"a": 4.24, "b": 14.873, "c": 5.834}, "sites": [["Ba", "4a", 0, 0.1508, 0], ["Fe", "4a", 0, 0.4135, 0.0412], ["F", "4a", 0, 0.0799, 0.5474], ["F", "4a", 0, 0.3011, 0.239], ["F", "4a", 0, 0.331, 0.7636], ["F", "4a", 0, 0.4689, 0.3755]]}}, "measured": ["Measured at an unlisted temperature: a = 4.240 Å, b = 14.873 Å and c = 5.834 Å (Averdunk and Hoppe, Zeitschrift für anorganische und allgemeine Chemie 559, 111, 1988; COD 1539611). The relaxed volume is 8.4% smaller. In the measured cell, the relaxed fractional coordinates put every atom within 0.07 Å of its measured place."], "notes_on_the_results": {"notes": ["Relaxed BaFeF₄: space group Cmc2_1, 12 atoms in the primitive cell, 14.04 Å³ per atom, 5.30 g/cm³", "Neighbours: Ba has 11 F at 2.57 to 3.35 Å [2 more F at 3.94 Å]. Fe has 6 F at 1.97 to 2.07 Å [FeF₆ octahedron, angles 78 to 100°]. F1 has 2 Fe at 2.07 Å (175° apart) and 3 Ba (1 at 2.77, 1 at 3.19 and 1 at 3.35 Å). F2 has 1 Fe at 2.01 Å and 3 Ba (1 at 2.57 and 2 at 2.62 Å). F3 has 1 Fe at 1.97 Å and 3 Ba (2 at 2.58 and 1 at 2.88 Å). F4 has 2 Fe at 1.97 and 2.05 Å (142° apart) and 2 Ba at 2.77 Å. The shortest Ba–Fe distance is 3.43 Å and Fe–Fe 3.80 Å.", "Formation energy: −3.008 eV per atom, from bcc Ba (space group Im-3m), hcp Fe (space group P6_3/mmc; LDA puts this form 160 meV per atom lower than bcc Fe) and F₂ molecules.", "Magnetism: antiferromagnetic, with no net moment. Spins are opposed in all of the Fe–Fe pairs at 3.80 Å and in none at 4.14 Å. The spins form alternating (001) layers, 2.8 Å apart. The pairs that F bridges at over 140° are Fe–F–Fe at 3.80 Å (142°), all opposed; and Fe–F–Fe at 4.14 Å (175°), all parallel. The moments within atomic spheres, whose radii are about 0.4 of each atom's shortest bond and so grow with it, are Fe ±3.25, F1 ±0.10, F2 ±0.05, F3 ±0.06 μB.", "This is the lowest state found from ten collinear starts. On the structure relaxed from parallel spins, rougher runs with fewer k-points give the states these energies in meV per Fe, by the share of Fe–Fe pairs that are opposed: all at 3.76 Å, none at 4.13 Å and none at 5.92 Å, −4.2; this order (all at 3.76 Å, none at 4.13 Å and all at 5.92 Å), −4.0; half at 3.76 Å, half at 4.13 Å and 3/4 at 5.92 Å, −1.2; none at 3.76 Å, all at 4.13 Å and half at 5.92 Å, −0.9; parallel, 0. With each relaxed and with the full k-points, this state lies 14.7 meV per Fe below parallel spins. The order that is lowest in the list has no final run to set against this one, so the pattern of the opposed spins is in doubt. The list leaves out further states, from +0.3 up.", "This order ends lower than in the list, after a relaxation that shifts atoms by up to 0.09 Å.", "Band gap (LDA): none, so it is a metal. The density of states at the Fermi level, averaged over about 0.1 eV, is 1.12 per eV per atom."], "on_the_method": {"caveats": ["The order that is lowest in the list has no final run to set against this one, so the pattern of the opposed spins is in doubt."]}}, "run_times": {"this_calculation": ["LDA single point, 10 runs: from 12 s (12 atoms, 135 k-points, light settings) to 23 s (12 atoms, 144 k-points, spin-polarised, light settings) on 4 vCPUs (AMD EPYC), summing to 2.7 min.", "LDA single point, 9 runs (spin-polarised): from 12 s (24 atoms, 72 k-points, light settings) to 2.8 min (48 atoms, 144 k-points) on 16 vCPUs (AMD EPYC), summing to 5.7 min.", "LDA relaxation, 3 runs (spin-polarised): from 17 s (12 atoms, 216 k-points, 7 steps) to 83 s (48 atoms, 60 k-points, 6 steps) on 16 vCPUs (AMD EPYC), summing to 2.0 min.", "LDA single point with band energies (12 atoms, 576 k-points, bands at 353 k-points, spin-polarised): 74 s on 16 vCPUs (Intel Xeon).", "Together these used 2.5 vCPU-hours."]}}